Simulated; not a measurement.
{"formula": "Ni2SnSe3", "space_group": "R-3m", "property": "Mössbauer parameters", "of": {"nucleus": "119Sn"}, "method": {"name": "r²SCAN+rVV10", "program": "dft", "known_error": "In our tests its isomer shifts missed 27 measured ones by 0.12 mm/s on average, and its splittings were typically a quarter off, and too large for tin(II)."}, "notes": ["The parameters are for atoms at rest. Velocities are for the γ ray of 23.87 keV. The splitting has the sign of eQVzz, for the excited level's tabulated quadrupole moment Q of −132 mb (Stone, IAEA, INDC(NDS)-0833, 2021).", "The isomer shift is against CaSnO₃ or SnO₂, from the density at the nucleus by a straight line that is fitted to the measured shifts of 27 sites. How well it ranks similar crystals hasn't been tested.", "Spin–orbit coupling is left out, which can move the gradients at and beside Sn. In our tests it moved some heavy elements' by next to nothing, and Bi's in Bi₂Se₃ by over half."], "caution": "The crystal's structure or ground state is in some doubt; see the notes after the results.", "structure": {"cell": {"a": 6.91, "c": 16.753}, "sites": [["Ni", "3a", 0, 0, 0], ["Ni", "9e", 0.5, 0, 0], ["Sn", "6c", 0, 0, 0.2244], ["Se", "18h", 0.1659, 0.8341, 0.5914]], "relaxed_in": "r²SCAN+rVV10", "starting_structure": "a calculated one from the Alexandria database"}, "values": {"sites": {"Sn": {"isomer_shift_mm_per_s": 3.2, "quadrupole_splitting_mm_per_s": 0.72, "Vzz_1e21_V_per_m2": -8.7, "asymmetry": 0, "Vzz_axis": "along c"}}}, "ground_state": {"method": "r²SCAN+rVV10", "program": "dft", "energy_above_hull_meV_per_atom": 94, "magnetic_order": "none"}, "notes_on_the_results": {"notes": ["By Löwdin's projections, Sn's valence shell holds 1.85 s and 2.07 p electrons, of which the p orbital along the axis of Vzz holds 0.75 electrons, and the two across it 0.66 each on average. These counts move charge from anions to cations, so they compare only between sites with like neighbours, and to about 0.03 electron. In our tests an imbalance of under 0.2 electron followed the gradient poorly. In a few test crystals an s electron was worth about +3.6 mm/s of shift, and a p electron −0.4.", "The remaining notes are on the crystal's structure and ground state.", "Another structure of this formula, one from Alexandria in space group P-3m1, lies 61 meV per atom below the crystal."]}, "run_times": {"this_property": ["r²SCAN+rVV10 single point with electric field gradients, 2 runs (12 atoms): 8 s (7×7×7 k-mesh) and 10 s (1,024 k-points) on 16 vCPUs (AMD EPYC).", "r²SCAN+rVV10 single point (12 atoms, 7×7×7 k-mesh): 18 s on 16 vCPUs (Intel Xeon).", "Together these used 9.6 vCPU-minutes."]}}